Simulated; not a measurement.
{"formula": "Tb2Ni12As7", "space_group": "P-6", "property": "relaxed structure and formation energy", "method": {"name": "r²SCAN", "program": "our DFT code", "known_error": "On compounds of trivalent lanthanides with 4f in the core in our tests, it missed measured volumes by 1.5% and five formation enthalpies by 0.1 eV per atom on average. Its competing phases and elements may have used any of our builds. Put on one zero, their energies agreed within 0.13 meV per atom in nine of ten, but about one magnetic run in fifty ended in another state."}, "notes": ["A learned potential took the relaxation's first steps, and DFT finished it. No distortion of lower symmetry was looked for, except any that an order of spins or orbitals brings, so the crystal may be unstable against one.", "The hull is built from a list of measured and predicted phases of these elements, in the same method. Most of those were relaxed by a learned potential and then loosely by DFT, which in a few left the potential's cell as it was.", "The states at the Fermi level are averaged over about 0.1 eV.", "A label such as Tb1 counts that element's sites, in the structure's order.", "Our list of phases has no other structure of this formula, so none was compared.", "Tb is calculated as trivalent, with its 4f electrons held in the core, so their moment and levels are left out. Its PAW file is pslibrary's, regenerated with an added f projector that was set by agreement with VASP.", "Holding 4f in the core leaves false steps in formation energy from one lanthanide to the next. The energy above the hull mostly cancels these steps. A frozen 4f shell overstates the lanthanides' contraction."], "values": {"formation_energy_eV_per_atom": -0.563, "energy_above_hull_meV_per_atom": 0, "band_gap_eV": 0.0, "states_at_fermi_level_per_eV_per_atom": 0.51, "unenhanced_sommerfeld_coefficient_mJ_per_K2_per_mol_of_atoms": 1.2, "density_g_per_cm3": 9.02, "volume_Å3_per_atom": 13.56, "magnetic_order_without_4f_moments": "none", "dimensions_of_bonding": 3, "is_polar": false, "nearest_neighbours_Å": {"Ni–As": 2.24, "Tb–As": 2.96}, "neighbours": {"Tb1": "6 As at 2.97 Å and 12 Ni (6 at 3.11, 3 at 3.12 and 3 at 3.26 Å) [TbAs₆ trigonal prism; 3 more As at 3.87 Å]", "Tb2": "6 As at 2.96 Å and 9 Ni (6 at 3.05 and 3 at 3.21 Å) [TbAs₆ trigonal prism; 3 more As at 3.80 Å]", "Ni1 and Ni3": "4 As at 2.32 to 2.41 Å, 5 Ni at 2.53 to 2.99 Å and 3 Tb at 3.05 to 3.26 Å [NiAs₄ tetrahedron, angles 106 to 115°]", "Ni2": "4 As (1 at 2.24, 1 at 2.31 and 2 at 2.38 Å), 7 Ni at 2.53 to 2.79 Å and 1 Tb at 3.12 Å [NiAs₄ tetrahedron, angles 95 to 114°]", "Ni4": "5 As (1 at 2.40, 2 at 2.55 and 2 at 2.63 Å) and 9 Ni at 2.66 to 2.99 Å", "As1": "9 Ni (3 at 2.24 and 6 at 2.55 Å)", "As2": "7 Ni at 2.31 to 2.63 Å and 2 Tb at 2.96 Å", "As3": "7 Ni at 2.34 to 2.41 Å and 2 Tb at 2.97 Å"}, "shortest_distances_of_other_pairs_Å": {"Tb–Tb": 3.81}, "lowest_mixture_of_other_formulas": [{"formula": "Tb6Ni20As13", "space_group": "P-6", "share_of_atoms": 0.619, "formation_energy_eV_per_atom": -0.743, "structure_is_by_analogy": true}, {"formula": "Ni12As5", "space_group": "I4/m", "share_of_atoms": 0.263, "formation_energy_eV_per_atom": -0.224, "structure_is_by_analogy": true}, {"formula": "Ni11As8", "space_group": "P4_12_12", "share_of_atoms": 0.118, "formation_energy_eV_per_atom": -0.309, "structure_is_from": "the Materials Project"}], "energy_above_that_mixture_meV_per_atom": -8}, "structure": {"cell": {"a": 9.288, "c": 3.813}, "sites": [["Tb", "1a", 0, 0, 0], ["Tb", "1d", "1/3", "2/3", 0.5], ["Ni", "3j", 0.103, 0.3915, 0], ["Ni", "3j", 0.3879, 0.2051, 0], ["Ni", "3k", 0.0432, 0.7592, 0.5], ["Ni", "3k", 0.5528, 0.1237, 0.5], ["As", "1e", "2/3", "1/3", 0], ["As", "3j", 0.0711, 0.6233, 0], ["As", "3k", 0.2614, 0.0355, 0.5]], "relaxed_in": "r²SCAN", "before_relaxation": {"source": "a calculated one from the Materials Project", "space_group": "P-6", "cell": {"a": 9.292, "c": 3.81}, "sites": [["Tb", "1a", 0, 0, 0], ["Tb", "1d", "1/3", "2/3", 0.5], ["Ni", "3j", 0.103, 0.3923, 0], ["Ni", "3j", 0.388, 0.2044, 0], ["Ni", "3k", 0.0429, 0.7593, 0.5], ["Ni", "3k", 0.5524, 0.1233, 0.5], ["As", "1e", "2/3", "1/3", 0], ["As", "3j", 0.0708, 0.6237, 0], ["As", "3k", 0.2609, 0.0349, 0.5]]}}, "notes_on_the_results": {"notes": ["Through its 6 As, each Tb shares faces with 2 Tb, edges with 12 Ni, and corners with 18 Ni. Through their 4 As, Ni1 and Ni3 each share edges with 3 Tb and 5 Ni, and corners with 2 Tb and 14 Ni (Ni–As–Ni 106 to 148°). Through its 4 As, Ni2 shares edges with 1 Tb and 7 Ni, and corners with 4 Tb and 12 Ni (Ni–As–Ni 107 to 148°). Through its 5 As, Ni4 shares edges with 1 Tb and 11 Ni, and corners with 4 Tb and 12 Ni (Ni–As–Ni 107 to 141°).", "The formation energy is relative to hcp Tb (taken without spin, though weak 5d moments would lower that metal by about 20 meV per atom in r²SCAN with 4f frozen), ferromagnetic fcc Ni and black As (not its usual form).", "The relaxed crystal is itself among the listed phases, one from the Materials Project, and the Materials Project or the COD lists a sample in its space group.", "No lower state came from starting with parallel or opposed spins."]}, "run_times": {"relaxation_and_ground_state": ["The learned potential PET-OMat, first guess at the structure, which DFT may not use (21 atoms): 9 s on 4 vCPUs (AMD EPYC).", "Our DFT code, r²SCAN single point, 3 runs (21 atoms): from 21 s (144 k-points, light settings) to 50 s (54 k-points, spin-polarised) on 4 vCPUs (AMD EPYC), summing to 97 s.", "Our DFT code, r²SCAN single point, 13 runs: from 15 s (21 atoms, 144 k-points, spin-polarised, light settings) to 60 s (42 atoms, 80 k-points, spin-polarised, light settings) on 16 vCPUs, summing to 5.5 min.", "Our DFT code, r²SCAN relaxation (21 atoms, 160 k-points, 6 steps): 33 s on 16 vCPUs (AMD EPYC).", "Our DFT code, r²SCAN single point with band energies (21 atoms, 250 k-points, bands at 113 k-points): 42 s on 16 vCPUs (AMD EPYC).", "Together these used 1.9 vCPU-hours."]}}